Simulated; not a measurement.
{"formula": "PtAu5", "space_group": "Cmmm", "property": "orbital make-up of the electronic states", "method": {"name": "r²SCAN, with Löwdin's projections of the states", "program": "our DFT code", "known_error": "In our tests on 61 crystals, our DFT code and VASP agreed within 0.05 eV on a centre and 1 point on a share nine times in ten, but another choice of orbitals often changes a share by 10 to 60% of itself, and typically moves a centre by 0.1 eV, or by 0.3 for an early metal's d and 0.7 for a metal's p."}, "notes": ["Our DFT code projects the states on free atoms' orbitals, made orthogonal by Löwdin's method, and our own script averages over energy, so counts and shares are approximate.", "A shell's centre is the mean energy of the middle 80% of its filled states, over all its element's atoms, and its marks are the means around their 10% and 90% points. Its count includes its share of the bonds, so a formally empty shell has one too.", "Energies are from the Fermi level, and states are counted down to −12 eV. A shell may have gaps between its marks, so its centre is a mean and needn't be a level. Weight in a distant band can pull a mark far out, and the centre too.", "Densities of states are of both spins, and are converged to about 5%, except beside narrow peaks and in dips. Those at the Fermi level are averaged over about 0.1 eV, so beside a steep edge they take in its tail.", "These states are calculated without spin–orbit coupling, which would split Au 5d and Pt 5d."], "caution": "Some of these results are doubtful; see the notes after them.", "values": {"filled_shells": {"Pt 5d": {"electrons_per_atom": 9.2, "centre_eV": -2.47, "lower_mark_eV": -5.5, "upper_mark_eV": -0.8}, "Au 5d": {"electrons_per_atom": 9.7, "centre_eV": -4.23, "lower_mark_eV": -6.3, "upper_mark_eV": -2.1}}, "states_at_the_fermi_level_per_eV_per_atom": 0.34, "mean_states_per_eV_per_atom_in_ranges_from_the_fermi_level": {"−1.5 to 0 eV": 0.64, "−0.3 to 0 eV": 0.4, "0 to 0.3 eV": 0.3, "0 to 1.5 eV": 0.28}, "shares_at_the_fermi_level_percent": {"Pt 5d": 28, "Au 5d": 26, "the rest": 46}, "states_at_the_fermi_level_per_eV_per_atom_of_its_element": {"Pt 5d": 0.58, "Au 5d": 0.11}}, "structure": {"cell": {"a": 4.894, "b": 14.701, "c": 2.881}, "sites": [["Pt", "2a", 0, 0, 0], ["Au", "2c", 0.5, 0, 0.5], ["Au", "4i", 0, 0.3303, 0], ["Au", "4j", 0, 0.1622, 0.5]], "relaxed_in": "r²SCAN", "starting_structure": "a calculated one from the Alexandria database"}, "ground_state": {"method": "r²SCAN", "program": "our DFT code", "energy_above_hull_meV_per_atom": 25, "magnetic_order": "none"}, "notes_on_the_results": {"notes": ["Within 1.5 eV of the Fermi level the density of states, per eV and atom and averaged over about 0.1 eV, is highest (1.52) at the lower end of that range. Within 1.5 eV of the Fermi level it is lowest (0.26) at +0.60 eV.", "The rest of the states lies in shells that aren't named, such as most elements' outer s, or in no orbital, as between the atoms. At the Fermi level it is so large that the named shells are a poor description. Most metals' empty p shells aren't projected on, so their neighbours' counts and shares take in part of that weight.", "The remaining notes are on the crystal's structure and ground state.", "Another structure of this formula, one from Alexandria in space group Cmmm too but with its atoms arranged differently, lies 11 meV per atom below the crystal."]}, "run_times": {"this_property": ["Our DFT code, r²SCAN single point with density of states (6 atoms, 768 k-points, 4,508-point k-mesh for the density of states): 40 s on 16 vCPUs (Intel Xeon)."]}}